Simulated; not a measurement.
{"formula": "Li3Mg5GeBi3", "space_group": "R3m", "property": "spin–orbit splittings at the band edges", "method": {"name": "r²SCAN with spin–orbit coupling", "program": "dft", "known_error": "In our tests on 11 semiconductors with no atom heavier than tellurium, r²SCAN's split-off energies were typically 5% under the measured ones (in Carrier and Wei, arXiv:cond-mat/0403409), while its gaps are usually too narrow, and its spin splittings have had only one test against measurement (Sakano et al., arXiv:1205.3005)."}, "notes": ["The bands, and so the gap, were made self-consistent with spin–orbit coupling, with no atom moved.", "Coordinates of k are in the reciprocal axes of the conventional cell.", "The remaining notes are on the crystal's structure and ground state.", "The ground state's two gaps alone don't show whether spin–orbit coupling has inverted the bands.", "Without spin–orbit coupling, the gap in r²SCAN+rVV10 of a compound of Pb, Bi or Po can be far wider than the real one, as it is in PbTe and Bi₂Te₃.", "With spin–orbit coupling a gap in r²SCAN+rVV10 is usually too narrow, unless the bands are inverted, so it needn't be nearer the real one than the gap without."], "caution": "Some of these results are doubtful; see the notes after them.", "values": {"r²SCAN_gap_without_the_coupling_eV": 0.92, "r²SCAN_gap_with_the_coupling_eV": 0.4, "valence_top_at": "Γ", "conduction_bottom_at": "zone-boundary point k = (0, 0.5, 1)", "valence_spin_splitting_meV": 0, "valence_spin_splitting_coefficient_α_eV_Å": "under 0.05", "conduction_spin_splitting_meV": 0, "conduction_spin_splitting_coefficient_α_eV_Å": "under 0.05"}, "structure": {"cell": {"a": 4.687, "c": 46.344}, "sites": [["Li", "3a", 0, 0, 0], ["Li", "3a", 0, 0, 0.2471], ["Li", "3a", 0, 0, 0.4951], ["Mg", "3a", 0, 0, 0.1171], ["Mg", "3a", 0, 0, 0.3727], ["Mg", "3a", 0, 0, 0.6221], ["Mg", "3a", 0, 0, 0.7424], ["Mg", "3a", 0, 0, 0.8708], ["Ge", "3a", 0, 0, 0.0587], ["Bi", "3a", 0, 0, 0.3099], ["Bi", "3a", 0, 0, 0.5585], ["Bi", "3a", 0, 0, 0.8074]], "relaxed_in": "r²SCAN+rVV10", "starting_structure": "a calculated one, made by putting other elements into a structure from the Materials Project or the Crystallography Open Database and relaxing it with the learned potential PET-OMat"}, "ground_state": {"method": "r²SCAN+rVV10", "program": "dft", "energy_above_hull_meV_per_atom": 21, "magnetic_order": "none"}, "notes_on_the_results": {"notes": ["In so narrow a gap the coupling may have inverted the bands, which this calculation doesn't check.", "Without the coupling, the valence edge at Γ has three levels within 57 meV. With it, the second pair of levels there lies 96 meV lower than the first, and the third 420 meV lower. The closest fit to one threefold level has a split-off energy of 369 meV. That doesn't count as a value, since without the coupling another level lies 380 meV lower, and the coupling here may be strong enough to mingle the two.", "Without the coupling, the conduction edge isn't a threefold level that lies clear of the other bands, so it gets no split-off energy.", "Spins at the valence edge: the band's two branches lie within 1 meV of each other. Near Γ they have no splitting that is linear in k, or one with a coefficient under 0.05 eV Å.", "Spins at the conduction edge: the band's two branches lie within 1 meV of each other. Near the zone-boundary point k = (0, 0.5, 1) they have no splitting that is linear in k, or one with a coefficient under 0.05 eV Å. The fit gives about 0.019, which is too small to be resolved here."]}, "run_times": {"this_property": ["r²SCAN single point, 2 runs (12 atoms): 11 s (49 k-points) and 20 s (128 k-points) on 4 vCPUs (Intel Xeon).", "r²SCAN single point with band energies (12 atoms, 100 k-points, bands at 59 k-points): 17 s on 16 vCPUs (Intel Xeon).", "r²SCAN single point with band energies, 5 runs (12 atoms, 100 k-points): from 18 s to 26 s (both of those: bands at 11 k-points) on 4 vCPUs (Intel Xeon), summing to 1.9 min.", "r²SCAN+SOC single point with band energies (12 atoms, 64 k-points, with a search for the band edges over many further k-points): 36 s on 16 vCPUs (Intel Xeon).", "Together these used 24 vCPU-minutes."]}}